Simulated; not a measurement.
{"formula": "AgBi4F13", "space_group": "I-4", "property": "Seebeck coefficient against doping and temperature", "of": {"carriers": "electrons"}, "method": {"name": "Boltzmann equation at a constant relaxation time, on r²SCAN's bands with spin–orbit coupling", "program": "The DFT code and BoltzTraP2 26.3.1", "known_error": "In our only tests with gaps over 1 eV in r²SCAN, on three oxides and TiCoSb, whose gaps reach 2.2 eV, it fell short of all 14 measured coefficients, typically by a third."}, "notes": ["BoltzTraP2 interpolated the bands from 109 k-points that symmetry leaves distinct, and misses further points near the edges by about 2 meV.", "Each mass is that of one parabolic band with as many electrons and the same conductivity or Seebeck coefficient.", "The values without an axis are for grains of all orientations side by side.", "While one sign of carrier conducts, the coefficient depends on how the relaxation time changes with energy, and not on its length. The second set of values has scattering in proportion to the density of states, which in doped crystals missed measurements by more, nearly always falling short, and sometimes had the wrong sign.", "Doping only moves the Fermi level in the static crystal's bands, which is crude at 10²¹ per cm³. Phonon drag and polarons are left out, and whether the crystal can be so doped or so heated isn't calculated.", "The remaining notes are on the crystal's structure and ground state.", "r²SCAN puts Cu's and Ag's filled d levels too high, so such a compound's gap is typically 1 to 2 eV too narrow, and can close.", "With spin–orbit coupling a gap in r²SCAN is usually too narrow, so it needn't be nearer the real one than the gap without."], "caution": "Some of these results are doubtful; see the notes after them.", "structure": {"cell": {"a": 9.093, "c": 6.043}, "sites": [["Ag", "2a", 0, 0, 0], ["Bi", "8g", 0.0618, 0.2976, 0.5095], ["F", "2c", 0, 0.5, 0.25], ["F", "8g", 0.0665, 0.3588, 0.8935], ["F", "8g", 0.0834, 0.8588, 0.6871], ["F", "8g", 0.1204, 0.7704, 0.2765]], "relaxed_in": "r²SCAN", "starting_structure": "a guess, made by putting other elements into another crystal's structure, and relaxing or resizing it with learned potentials"}, "values": {"net_doping_per_cm3": [1e+18, 1e+19, 1e+20, 1e+21], "seebeck_coefficient_microvolt_per_K": {"300 K": [-755, -556, -358, -157], "600 K": [-793, -594, -395, -193], "900 K": [-815, -617, -418, -217]}, "seebeck_coefficient_with_scattering_by_density_of_states_microvolt_per_K": {"300 K": [-768, -570, -373, -179], "600 K": [-806, -608, -409, -205], "900 K": [-821, -623, -424, -221]}, "seebeck_coefficient_by_axis_microvolt_per_K": {"a": {"300 K": [-750, -551, -353, -150], "600 K": [-790, -592, -393, -192], "900 K": [-817, -618, -420, -220]}, "c": {"300 K": [-766, -568, -369, -171], "600 K": [-798, -599, -400, -196], "900 K": [-812, -613, -414, -211]}}, "conductivity_over_relaxation_time_1e18_per_ohm_m_s": {"300 K": [0.0045, 0.045, 0.44, 4.2], "600 K": [0.0038, 0.038, 0.38, 3.6], "900 K": [0.0033, 0.033, 0.33, 3.2]}, "conductivity_over_relaxation_time_by_axis_1e18_per_ohm_m_s": {"a": {"300 K": [0.0046, 0.046, 0.46, 4.2], "600 K": [0.0038, 0.038, 0.38, 3.6], "900 K": [0.0033, 0.033, 0.33, 3.1]}, "c": {"300 K": [0.0042, 0.042, 0.42, 4.1], "600 K": [0.0039, 0.039, 0.39, 3.8], "900 K": [0.0034, 0.034, 0.34, 3.3]}}, "fermi_level_above_the_conduction_band_bottom_eV": {"300 K": [-0.18, -0.12, -0.06, 0.02], "600 K": [-0.39, -0.27, -0.15, -0.02], "900 K": [-0.61, -0.44, -0.25, -0.06]}, "conductivity_mass_in_electron_masses": {"300 K": [6.3, 6.3, 6.3, 6.7], "600 K": [7.4, 7.4, 7.4, 7.7], "900 K": [8.4, 8.4, 8.5, 8.8]}, "seebeck_mass_in_electron_masses": {"300 K": [7.6, 7.6, 7.5, 6.5], "600 K": [5.1, 5.1, 5.0, 4.5], "900 K": [4.0, 4.0, 4.0, 3.7]}, "highest_power_factor_over_relaxation_time_1e10_W_per_m_K2_s": {"300 K": 11, "600 K": 14, "900 K": 15}, "doping_at_that_power_factor_per_cm3": {"300 K": 7e+20, "600 K": 1e+21, "900 K": 1e+21}, "seebeck_coefficient_at_that_power_factor_microvolt_per_K": {"300 K": -184, "600 K": -193, "900 K": -217}, "gap_of_these_bands_eV": 3.49}, "ground_state": {"method": "r²SCAN", "program": "dft", "energy_above_hull_meV_per_atom": 0, "magnetic_order": "none"}, "notes_on_the_results": {"notes": ["The electrons are so heavy that they may hop rather than move in bands, which the calculation assumes.", "The bands have a gap of 3.49 eV, against a gap of 4.33 eV without spin–orbit coupling.", "Within 0.3 eV of their bottom, the conduction bands have minima at a point near k = (0.76, 0.17, 0.35) (2 valleys, in one spin–orbit branch), at a point near k = (0, 0, 0.58) (2 valleys, in one spin–orbit branch, 0.02 eV higher), at a point near k = (0.89, 0.07, 0.24) (2 valleys, in one spin–orbit branch, 0.16 eV higher), at a point near k = (1, 0, 0.19) (2 valleys, in one spin–orbit branch, 0.18 eV higher) and further off at other points. Here k is in the reciprocal axes of the conventional cell. Valleys with a barrier of under 15 meV between them count as one. Where the coupling parts the spins, a valley that is named for a point may lie beside it.", "The highest power factor is sought among the dopings of 10¹⁷ to 10²¹ per cm³ that give the coefficient the carriers' own sign, and leave the Fermi level within 0.5 eV of the gap. At 600 and 900 K it is still rising at one of those limits."]}, "run_times": {"this_property": ["r²SCAN+SOC single point with band energies, 2 runs (18 atoms, 45 k-points): 24 s (bands at 28 k-points) and 76 s (bands at 117 k-points) on 16 vCPUs (AMD EPYC).", "BoltzTraP2, band interpolation and Boltzmann transport (18 atoms, 18 bands, 109 irreducible k-points): 5 s on 4 vCPUs (AMD EPYC).", "BoltzTraP2, band interpolation and search for valleys (18 atoms, 18 bands, 109 irreducible k-points): 3 s on 4 vCPUs (AMD EPYC).", "Together these used 27 vCPU-minutes."]}}